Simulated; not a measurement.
{"series": "Wet etching by H₃PO₄, with 3 further water molecules: B(OH)₂ bound to a bridge", "what_changes": "the group that leaves", "about": "These values are gathered from the members' own records, and the series may have further members that aren't given here. A pair of members is compared in the methods that have both. The methods disagree on it if two put it in opposite orders, each by more than any stated margin, and it's otherwise too close to tell if one is within that margin. Signs are counted likewise. A percentage is null where the mean size is within the margin. Agreement between methods doesn't show that they're right.", "quantities": [{"quantity": "the free-energy barrier at 25 °C, in kJ/mol, as the largest rise from the separate reactants, their complex or an intermediate", "methods_and_checks": ["Each cluster is a free molecule, whose name gives the bond that breaks after a dash, or as atoms 1 and 2 of its SMILES, and one step's rate isn't a film's etch rate. The functionals' values are def2-TZVPD single points by PySCF 2.15.1, in SMD water unless another continuum is named, on B3LYP-D4's structures, which a learned potential proposed, and with B3LYP-D4's vibrations. Any CCSD(T) is Psi4 1.11's DLPNO, with MP2's correction to the basis limit and ωB97M-V's solvation. The separate reactants are the cluster alone, and the etchant with its waters, each at 1 mol/L but for water, which is pure. Every method's barrier is along the path whose top is the lowest found by ωB97M-V, though it may start from a minimum beside that path, and every method's highest free energy is on that same path, which needn't be the lowest by the other methods. These calculations missed their check against measurements. ωB97M-V's barriers are 13 kJ/mol (17%) off on average for molecules in water, and order 49 of 53 clearly different pairs rightly, but its differences are about as far off as the measured ones are large. Against films' etch rates it's 27 kJ/mol (30%) off for Si, Ge and their compounds, and 44 (54%) too low for metals' oxides. It orders only 24 of 35 clear pairs of films rightly, and wrongly makes nitride faster than silica in dilute HF, and Ge slower than Si in H₂O₂."], "members": [{"member": "B(OH)₂–OB(OH)₂", "note": "Associative.", "ωB97M-V": 45.7, "PBE0-D3(BJ)": 45.9, "r²SCAN-D4": 39.4, "LC-ωPBE-D3(BJ)": 49.2, "ωB97M-V in C-PCM": 44.7}, {"member": "B(OH)₂–OSi(OH)₃", "note": "Associative.", "ωB97M-V": 51.5, "PBE0-D3(BJ)": 45.8, "r²SCAN-D4": 40.7, "LC-ωPBE-D3(BJ)": 48.9, "CCSD(T)": 62.5, "ωB97M-V in C-PCM": 47.0}, {"member": "B(OH)₂–OPO(OH)₂", "note": "Associative. Its record lists a doubt.", "ωB97M-V": 19.7, "PBE0-D3(BJ)": 24.7, "r²SCAN-D4": 21.3, "LC-ωPBE-D3(BJ)": 26.0, "ωB97M-V in C-PCM": 27.3}, {"member": "B(OH)₂–NHSiH₃", "note": "Associative.", "ωB97M-V": 51.9, "PBE0-D3(BJ)": 50.8, "r²SCAN-D4": 47.0, "LC-ωPBE-D3(BJ)": 51.4, "ωB97M-V in C-PCM": 53.8}, {"member": "B(OH)₂–NHBH₂", "note": "Associative.", "ωB97M-V": 91.1, "PBE0-D3(BJ)": 78.4, "r²SCAN-D4": 74.2, "LC-ωPBE-D3(BJ)": 80.1, "ωB97M-V in C-PCM": 98.9}], "agreement": {"margin": 4.0, "all methods": {"on_each_member's_sign": {"agree": 5, "disagree": 0}, "on_each_pair's_order": {"agree": 7, "disagree": 0, "too_close_to_tell": 3}}, "PBE0-D3(BJ) against ωB97M-V": {"on_each_member's_sign": {"agree": 5, "disagree": 0}, "on_each_pair's_order": {"agree": 8, "disagree": 0, "too_close_to_tell": 2}, "mean_difference": -2.86, "mean_absolute_difference_as_percent_of_the_mean_size": 9.5, "mean_absolute_difference_in_changes_between_members_as_percent_of_their_mean_size": 27.7}, "r²SCAN-D4 against ωB97M-V": {"on_each_member's_sign": {"agree": 5, "disagree": 0}, "on_each_pair's_order": {"agree": 8, "disagree": 0, "too_close_to_tell": 2}, "mean_difference": -7.46, "mean_absolute_difference_as_percent_of_the_mean_size": 15.6, "mean_absolute_difference_in_changes_between_members_as_percent_of_their_mean_size": 28.8}, "LC-ωPBE-D3(BJ) against ωB97M-V": {"on_each_member's_sign": {"agree": 5, "disagree": 0}, "on_each_pair's_order": {"agree": 7, "disagree": 0, "too_close_to_tell": 3}, "mean_difference": -0.86, "mean_absolute_difference_as_percent_of_the_mean_size": 9.2, "mean_absolute_difference_in_changes_between_members_as_percent_of_their_mean_size": 27.3}, "ωB97M-V in C-PCM against ωB97M-V": {"on_each_member's_sign": {"agree": 5, "disagree": 0}, "on_each_pair's_order": {"agree": 8, "disagree": 0, "too_close_to_tell": 2}, "mean_difference": 2.36, "mean_absolute_difference_as_percent_of_the_mean_size": 8.8, "mean_absolute_difference_in_changes_between_members_as_percent_of_their_mean_size": 22.3}}}, {"quantity": "the path's highest free energy above the separate reactants at 25 °C, in kJ/mol", "methods_and_checks": ["Each cluster is a free molecule, whose name gives the bond that breaks after a dash, or as atoms 1 and 2 of its SMILES, and one step's rate isn't a film's etch rate. The functionals' values are def2-TZVPD single points by PySCF 2.15.1, in SMD water unless another continuum is named, on B3LYP-D4's structures, which a learned potential proposed, and with B3LYP-D4's vibrations. Any CCSD(T) is Psi4 1.11's DLPNO, with MP2's correction to the basis limit and ωB97M-V's solvation. The separate reactants are the cluster alone, and the etchant with its waters, each at 1 mol/L but for water, which is pure. Every method's barrier is along the path whose top is the lowest found by ωB97M-V, though it may start from a minimum beside that path, and every method's highest free energy is on that same path, which needn't be the lowest by the other methods. These calculations missed their check against measurements. ωB97M-V's barriers are 13 kJ/mol (17%) off on average for molecules in water, and order 49 of 53 clearly different pairs rightly, but its differences are about as far off as the measured ones are large. Against films' etch rates it's 27 kJ/mol (30%) off for Si, Ge and their compounds, and 44 (54%) too low for metals' oxides. It orders only 24 of 35 clear pairs of films rightly, and wrongly makes nitride faster than silica in dilute HF, and Ge slower than Si in H₂O₂."], "members": [{"member": "B(OH)₂–OB(OH)₂", "ωB97M-V": 45.7, "PBE0-D3(BJ)": 45.9, "r²SCAN-D4": 39.4, "LC-ωPBE-D3(BJ)": 49.2, "ωB97M-V in C-PCM": 44.7}, {"member": "B(OH)₂–OSi(OH)₃", "ωB97M-V": 51.5, "PBE0-D3(BJ)": 45.8, "r²SCAN-D4": 40.7, "LC-ωPBE-D3(BJ)": 48.9, "CCSD(T)": 62.5, "ωB97M-V in C-PCM": 47.0}, {"member": "B(OH)₂–OPO(OH)₂", "ωB97M-V": 17.0, "PBE0-D3(BJ)": 9.9, "r²SCAN-D4": 5.7, "LC-ωPBE-D3(BJ)": 15.8, "ωB97M-V in C-PCM": 11.2}, {"member": "B(OH)₂–NHSiH₃", "ωB97M-V": 51.9, "PBE0-D3(BJ)": 50.8, "r²SCAN-D4": 47.0, "LC-ωPBE-D3(BJ)": 51.4, "ωB97M-V in C-PCM": 53.8}, {"member": "B(OH)₂–NHBH₂", "ωB97M-V": 91.1, "PBE0-D3(BJ)": 78.4, "r²SCAN-D4": 74.2, "LC-ωPBE-D3(BJ)": 80.1, "ωB97M-V in C-PCM": 98.9}], "agreement": {"margin": 4.0, "all methods": {"on_each_member's_sign": {"agree": 5, "disagree": 0}, "on_each_pair's_order": {"agree": 7, "disagree": 0, "too_close_to_tell": 3}}, "PBE0-D3(BJ) against ωB97M-V": {"on_each_member's_sign": {"agree": 5, "disagree": 0}, "on_each_pair's_order": {"agree": 8, "disagree": 0, "too_close_to_tell": 2}, "mean_difference": -5.28, "mean_absolute_difference_as_percent_of_the_mean_size": 10.4, "mean_absolute_difference_in_changes_between_members_as_percent_of_their_mean_size": 20.6}, "r²SCAN-D4 against ωB97M-V": {"on_each_member's_sign": {"agree": 5, "disagree": 0}, "on_each_pair's_order": {"agree": 8, "disagree": 0, "too_close_to_tell": 2}, "mean_difference": -10.0, "mean_absolute_difference_as_percent_of_the_mean_size": 19.5, "mean_absolute_difference_in_changes_between_members_as_percent_of_their_mean_size": 18.8}, "LC-ωPBE-D3(BJ) against ωB97M-V": {"on_each_member's_sign": {"agree": 5, "disagree": 0}, "on_each_pair's_order": {"agree": 7, "disagree": 0, "too_close_to_tell": 3}, "mean_difference": -2.36, "mean_absolute_difference_as_percent_of_the_mean_size": 7.3, "mean_absolute_difference_in_changes_between_members_as_percent_of_their_mean_size": 20.1}, "ωB97M-V in C-PCM against ωB97M-V": {"on_each_member's_sign": {"agree": 5, "disagree": 0}, "on_each_pair's_order": {"agree": 8, "disagree": 0, "too_close_to_tell": 2}, "mean_difference": -0.32, "mean_absolute_difference_as_percent_of_the_mean_size": 8.2, "mean_absolute_difference_in_changes_between_members_as_percent_of_their_mean_size": 21.8}}}, {"quantity": "the free energy of the whole reaction with the neutral reagent, between separate molecules with no explicit water at 25 °C, in kJ/mol", "methods_and_checks": ["Each cluster is a free molecule, whose name gives the bond that breaks after a dash, or as atoms 1 and 2 of its SMILES, and one step's rate isn't a film's etch rate. The functionals' values are def2-TZVPD single points by PySCF 2.15.1, in SMD water unless another continuum is named, on B3LYP-D4's structures, which a learned potential proposed, and with B3LYP-D4's vibrations. Any CCSD(T) is Psi4 1.11's DLPNO, with MP2's correction to the basis limit and ωB97M-V's solvation. The separate reactants are the cluster alone, and the etchant with its waters, each at 1 mol/L but for water, which is pure.", "Against eight measured equilibria, ωB97M-V's net reactions are 28 kJ/mol (109%) too favourable for the four in which HF replaces a borate's OH, and 6 (47%) off on average for the rest."], "members": [{"member": "B(OH)₂–OB(OH)₂", "ωB97M-V": -1.3, "PBE0-D3(BJ)": -1.0, "r²SCAN-D4": -0.6, "LC-ωPBE-D3(BJ)": -2.3, "CCSD(T)": -1.3, "ωB97M-V in C-PCM": 1.1}, {"member": "B(OH)₂–OSi(OH)₃", "ωB97M-V": 6.8, "PBE0-D3(BJ)": 7.2, "r²SCAN-D4": 7.4, "LC-ωPBE-D3(BJ)": 7.4, "CCSD(T)": 6.7, "ωB97M-V in C-PCM": 8.0}, {"member": "B(OH)₂–NHSiH₃", "ωB97M-V": -9.1, "PBE0-D3(BJ)": -6.6, "r²SCAN-D4": -9.9, "LC-ωPBE-D3(BJ)": -6.3, "CCSD(T)": -8.1, "ωB97M-V in C-PCM": -12.3}, {"member": "B(OH)₂–NHBH₂", "ωB97M-V": -28.8, "PBE0-D3(BJ)": -26.2, "r²SCAN-D4": -29.7, "LC-ωPBE-D3(BJ)": -27.9, "CCSD(T)": -27.8, "ωB97M-V in C-PCM": -32.9}], "agreement": {"margin": 4.0, "all methods": {"on_each_member's_sign": {"agree": 3, "disagree": 0, "too_close_to_tell": 1}, "on_each_pair's_order": {"agree": 5, "disagree": 0, "too_close_to_tell": 1}}, "PBE0-D3(BJ) against ωB97M-V": {"on_each_member's_sign": {"agree": 3, "disagree": 0, "too_close_to_tell": 1}, "on_each_pair's_order": {"agree": 6, "disagree": 0}, "mean_difference": 1.45, "mean_absolute_difference_as_percent_of_the_mean_size": 12.6, "mean_absolute_difference_in_changes_between_members_as_percent_of_their_mean_size": 7.9}, "r²SCAN-D4 against ωB97M-V": {"on_each_member's_sign": {"agree": 3, "disagree": 0, "too_close_to_tell": 1}, "on_each_pair's_order": {"agree": 6, "disagree": 0}, "mean_difference": -0.1, "mean_absolute_difference_as_percent_of_the_mean_size": 6.5, "mean_absolute_difference_in_changes_between_members_as_percent_of_their_mean_size": 5.4}, "LC-ωPBE-D3(BJ) against ωB97M-V": {"on_each_member's_sign": {"agree": 3, "disagree": 0, "too_close_to_tell": 1}, "on_each_pair's_order": {"agree": 5, "disagree": 0, "too_close_to_tell": 1}, "mean_difference": 0.825, "mean_absolute_difference_as_percent_of_the_mean_size": 11.5, "mean_absolute_difference_in_changes_between_members_as_percent_of_their_mean_size": 10.2}, "CCSD(T) against ωB97M-V": {"on_each_member's_sign": {"agree": 3, "disagree": 0, "too_close_to_tell": 1}, "on_each_pair's_order": {"agree": 6, "disagree": 0}, "mean_difference": 0.475, "mean_absolute_difference_as_percent_of_the_mean_size": 4.6, "mean_absolute_difference_in_changes_between_members_as_percent_of_their_mean_size": 3.8}, "ωB97M-V in C-PCM against ωB97M-V": {"on_each_member's_sign": {"agree": 3, "disagree": 0, "too_close_to_tell": 1}, "on_each_pair's_order": {"agree": 6, "disagree": 0}, "mean_difference": -0.925, "mean_absolute_difference_as_percent_of_the_mean_size": 23.7, "mean_absolute_difference_in_changes_between_members_as_percent_of_their_mean_size": 20.9}}}]}